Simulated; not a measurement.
{"formula": "Ti2ZnGe3", "space_group": "Amm2", "property": "orbital make-up of the electronic states", "method": {"name": "r²SCAN, with Löwdin's projections of the states", "program": "our DFT code", "known_error": "In our tests on 61 crystals, our DFT code and VASP agreed within 0.05 eV on a centre and 1 point on a share nine times in ten, but another choice of orbitals often changes a share by 10 to 60% of itself, and typically moves a centre by 0.1 eV, or by 0.3 for an early metal's d and 0.7 for a metal's p."}, "notes": ["Our DFT code projects the states on free atoms' orbitals, made orthogonal by Löwdin's method, and our own script averages over energy, so counts and shares are approximate.", "A shell's centre is the mean energy of the middle 80% of its filled states, over all its element's atoms, and its marks are the means around their 10% and 90% points. Its count includes its share of the bonds, so a formally empty shell has one too.", "In our tests against measurement (in arXiv:1505.05245 and arXiv:2007.11150), r²SCAN put the d states of Zn and Cd 1.6 to 3.2 eV too high.", "Energies are from the Fermi level, and states are counted down to −17 eV. A shell may have gaps between its marks, so its centre is a mean and needn't be a level. Weight in a distant band can pull a mark far out, and the centre too.", "Densities of states are of both spins, and are converged to about 5%, except beside narrow peaks and in dips. Those at the Fermi level are averaged over about 0.1 eV, so beside a steep edge they take in its tail.", "The rest of the states lies in shells that aren't named, such as most elements' outer s, or in no orbital, as between the atoms. Most metals' empty p shells aren't projected on, so their neighbours' counts and shares take in part of that weight."], "values": {"filled_shells": {"Ti 3d": {"electrons_per_atom": 3.1, "centre_eV": -1.81, "lower_mark_eV": -5.7, "upper_mark_eV": -0.3}, "Zn 3d": {"electrons_per_atom": 9.9, "centre_eV": -7.44, "lower_mark_eV": -7.8, "upper_mark_eV": -7.0}, "Ge 4s": {"electrons_per_atom": 1.5, "centre_eV": -8.73, "lower_mark_eV": -11.5, "upper_mark_eV": -3.6}, "Ge 4p": {"electrons_per_atom": 3.0, "centre_eV": -3.53, "lower_mark_eV": -8.2, "upper_mark_eV": -1.1}}, "states_at_the_fermi_level_per_eV_per_atom": 0.47, "mean_states_per_eV_per_atom_in_ranges_from_the_fermi_level": {"−1.5 to 0 eV": 0.55, "−0.3 to 0 eV": 0.52, "0 to 0.3 eV": 0.43, "0 to 1.5 eV": 0.47}, "shares_at_the_fermi_level_percent": {"Ti 3d": 73, "Ge 4p": 17, "Ge 4s": 2, "Zn 3d": 1, "the rest": 8}, "states_at_the_fermi_level_per_eV_per_atom_of_its_element": {"Ti 3d": 1.04, "Zn 3d": 0.019, "Ge 4s": 0.019, "Ge 4p": 0.16}}, "structure": {"cell": {"a": 3.666, "b": 3.675, "c": 13.96}, "sites": [["Ti", "2a", 0, 0, 0], ["Ti", "2b", 0.5, 0, 0.1909], ["Zn", "2a", 0, 0, 0.3437], ["Ge", "2a", 0, 0, 0.6655], ["Ge", "2b", 0.5, 0, 0.5282], ["Ge", "2b", 0.5, 0, 0.8493]], "relaxed_in": "r²SCAN", "starting_structure": "a calculated one, made by putting other elements into a structure from the Materials Project or the Crystallography Open Database and relaxing it with the learned potential PET-OMat"}, "ground_state": {"method": "r²SCAN", "program": "our DFT code", "energy_above_hull_meV_per_atom": 46, "magnetic_order": "none"}, "notes_on_the_results": {"notes": ["Within 1.5 eV of the Fermi level the density of states, per eV and atom and averaged over about 0.1 eV, is highest (1.00) at the upper end of that range. Within 1.5 eV of the Fermi level it is lowest (0.30) at +0.70 eV."]}, "run_times": {"this_property": ["Our DFT code, r²SCAN single point with density of states (6 atoms, 10×10×10 k-mesh, 6,498-point k-mesh for the density of states): 48 s on 16 vCPUs (AMD EPYC)."]}}